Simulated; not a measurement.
{"formula": "LiAgS", "space_group": "Cmme", "property": "effective masses", "method": {"name": "r²SCAN without spin–orbit coupling or phonons, as the bare bands' conductivity masses, averaged over each edge's carriers at 300 K", "program": "The DFT code and BoltzTraP2 26.3.1", "known_error": "In our tests against HSE06 with spin–orbit coupling, r²SCAN's mean masses were 8% off for the electrons of 12 semiconductors and 13% off for the holes of nine, which were mostly too light."}, "notes": ["A carrier's mass is the harmonic mean over directions.", "The distance to the next band is the least at one k-point, among the states within 0.1 eV of the edge.", "Coordinates of k are in the reciprocal axes of the conventional cell.", "The remaining notes are on the crystal's structure and ground state.", "r²SCAN puts Cu's and Ag's filled d levels too high, so such a compound's gap is typically 0.6 to 1.1 eV too narrow, and can close."], "values": {"electron_mass_mₑ": 0.49, "electron_masses_by_direction_mₑ": {"along c": 0.36, "along b": 0.45, "along a": 0.89}, "electron_density_of_states_mass_mₑ": 0.6, "effective_density_of_conduction_states_at_300_K_per_cm3": 1.2e+19, "conduction_bottom_at": "zone-boundary point k = (0, 1, 0)", "distance_to_the_next_conduction_band_eV": 0.36, "hole_mass_mₑ": 0.54, "hole_masses_by_direction_mₑ": {"along a": 0.36, "along c": 0.66, "along b": 0.75}, "hole_density_of_states_mass_mₑ": 0.55, "effective_density_of_valence_states_at_300_K_per_cm3": 1e+19, "valence_top_at": "zone-boundary point k = (0, 0, 0.5)", "distance_to_the_next_valence_band_eV": 0.5}, "structure": {"cell": {"a": 5.965, "b": 6.319, "c": 6.062}, "sites": [["Li", "4a", 0.25, 0, 0], ["Ag", "4f", 0.25, 0.25, 0.5], ["S", "4g", 0, 0.25, 0.1905]], "relaxed_in": "r²SCAN", "starting_structure": "a calculated one from the Open Quantum Materials Database"}, "ground_state": {"method": "r²SCAN", "program": "dft", "energy_above_hull_meV_per_atom": 0, "magnetic_order": "none"}, "run_times": {"this_property": ["r²SCAN single point with band energies, 6 runs (6 atoms, 96 k-points): from 5 s (bands at 192 k-points) to 12 s (bands at 320 k-points) on 4 vCPUs (AMD EPYC), summing to 48 s.", "BoltzTraP2, band interpolation and Boltzmann transport (6 atoms, 3 bands, 592 irreducible k-points): 32 s on 4 vCPUs (AMD EPYC).", "Together these used 5.3 vCPU-minutes."]}}